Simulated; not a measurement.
{"formula": "MoO2F2", "space_group": "Pmc2_1", "property": "Seebeck coefficient against doping and temperature", "of": {"carriers": "electrons"}, "method": {"name": "Boltzmann equation at a constant relaxation time, on HSE06's bands with spin–orbit coupling, as our own script fitted them to its levels and r²SCAN's", "program": "The DFT code and BoltzTraP2 26.3.1", "known_error": "In our only tests with gaps over 1 eV in r²SCAN, on three oxides and TiCoSb, whose gaps reach 2.2 eV, it fell short of all 14 measured coefficients, typically by a third."}, "notes": ["BoltzTraP2 interpolated the bands from 313 k-points that symmetry leaves distinct, and misses further points near the edges by about 1 meV.", "Each mass is that of one parabolic band with as many electrons and the same conductivity or Seebeck coefficient.", "While one sign of carrier conducts, the coefficient depends on how the relaxation time changes with energy, and not on its length. The second set of values has scattering in proportion to the density of states, which in doped crystals missed measurements by more, nearly always falling short, and sometimes had the wrong sign.", "The highest power factor is sought among the dopings of 10¹⁷ to 10²¹ per cm³ that give the coefficient the carriers' own sign, and leave the Fermi level within 0.5 eV of the gap.", "Doping only moves the Fermi level in the static crystal's bands, which is crude at 10²¹ per cm³. Phonon drag and polarons are left out, and whether the crystal can be so doped or so heated isn't calculated.", "The remaining notes are on the crystal's structure and ground state.", "In a wide-gap oxide of Ti, V, Nb, Ta, Mo or W, the gap in r²SCAN+rVV10 is typically 0 to 15% below the measured edge of absorption, by our tests."], "caution": "Some of these results are doubtful; see the notes after them.", "structure": {"cell": {"a": 6.38, "b": 3.944, "c": 7.793}, "sites": [["Mo", "2a", 0, 0.0614, 0], ["O", "2a", 0, 0.0063, 0.219], ["O", "2a", 0, 0.4935, 0.9765], ["F", "4c", 0.278, 0.0289, 0.4558]], "relaxed_in": "r²SCAN+rVV10", "starting_structure": "a calculated one from the Alexandria database"}, "values": {"net_doping_per_cm3": [1e+18, 1e+19, 1e+20, 1e+21], "seebeck_coefficient_microvolt_per_K": {"300 K": [-609, -411, -215, -44], "600 K": [-671, -472, -274, -82], "900 K": [-703, -505, -306, -109]}, "seebeck_coefficient_with_scattering_by_density_of_states_microvolt_per_K": {"300 K": [-597, -399, -210, -49], "600 K": [-674, -476, -279, -88], "900 K": [-708, -510, -312, -111]}, "seebeck_coefficient_by_axis_microvolt_per_K": {"a": {"300 K": [-533, -335, -142, -2], "600 K": [-596, -399, -202, -64], "900 K": [-716, -525, -340, -356]}, "b": {"300 K": [-604, -406, -212, -52], "600 K": [-677, -479, -282, -92], "900 K": [-713, -515, -316, -118]}, "c": {"300 K": [-611, -413, -216, -41], "600 K": [-668, -470, -271, -77], "900 K": [-699, -501, -302, -104]}}, "conductivity_over_relaxation_time_1e18_per_ohm_m_s": {"300 K": [0.025, 0.25, 2.5, 24], "600 K": [0.024, 0.24, 2.4, 24], "900 K": [0.024, 0.24, 2.4, 24]}, "conductivity_over_relaxation_time_by_axis_1e18_per_ohm_m_s": {"a": {"300 K": [2.6e-05, 0.00025, 0.002, 0.005], "600 K": [1.4e-05, 0.00014, 0.0012, 0.0052], "900 K": [1.1e-05, 0.00011, 0.001, 0.0093]}, "b": {"300 K": [0.021, 0.21, 2.0, 22], "600 K": [0.021, 0.21, 2.1, 23], "900 K": [0.022, 0.22, 2.2, 23]}, "c": {"300 K": [0.053, 0.53, 5.3, 50], "600 K": [0.052, 0.52, 5.2, 50], "900 K": [0.051, 0.51, 5.1, 49]}}, "fermi_level_above_the_conduction_band_bottom_eV": {"300 K": [-0.13, -0.07, 0.0, 0.16], "600 K": [-0.29, -0.17, -0.05, 0.16], "900 K": [-0.48, -0.3, -0.11, 0.15]}, "conductivity_mass_in_electron_masses": {"300 K": [1.1, 1.1, 1.1, 1.2], "600 K": [1.2, 1.2, 1.2, 1.2], "900 K": [1.2, 1.2, 1.2, 1.2]}, "seebeck_mass_in_electron_masses": {"300 K": [2.5, 2.4, 2.4, 1.5], "600 K": [2.0, 2.0, 1.9, 1.4], "900 K": [1.7, 1.7, 1.7, 1.3]}, "highest_power_factor_over_relaxation_time_1e10_W_per_m_K2_s": {"300 K": 12, "600 K": 24, "900 K": 34}, "doping_at_that_power_factor_per_cm3": {"300 K": 2e+20, "600 K": 3e+20, "900 K": 5e+20}, "seebeck_coefficient_at_that_power_factor_microvolt_per_K": {"300 K": -165, "600 K": -169, "900 K": -174}, "gap_of_these_bands_eV": 3.99}, "ground_state": {"method": "r²SCAN+rVV10", "program": "dft", "energy_above_hull_meV_per_atom": 61, "magnetic_order": "none"}, "notes_on_the_results": {"notes": ["The bands are r²SCAN's, corrected by a fit to HSE06's own levels at 42 k-points. Near the edges the fit misses a point that is left out of it by about 1 meV, on average.", "The bands have a gap of 3.99 eV, against a gap of 3.02 eV in r²SCAN with spin–orbit coupling.", "Within 0.3 eV of their bottom, the conduction bands have minima at a point near k = (0, 0.07, 0) (2 valleys, in one spin–orbit branch). Here k is in the reciprocal axes of the conventional cell. Valleys with a barrier of under 15 meV between them count as one. Where the coupling parts the spins, a valley that is named for a point may lie beside it.", "The values without an axis are for grains of all orientations side by side. It can conduct under 5% as well along a as it does at best, so the coefficient there is of little use.", "The remaining notes are on the crystal's structure and ground state.", "The crystal lies 61 meV per atom above another structure of this formula, one from Alexandria in space group Cmcm."]}, "run_times": {"this_property": ["r²SCAN single point, 2 runs (10 atoms): 8 s (54 k-points) and 14 s (200 k-points) on 4 vCPUs (AMD EPYC).", "r²SCAN single point with band energies, 3 runs (10 atoms, 54 k-points): from 9 s (bands at 18 k-points) to 20 s (bands at 87 k-points) on 4 vCPUs (AMD EPYC), summing to 38 s.", "r²SCAN+SOC single point with band energies, 6 runs (10 atoms, 54 k-points): from 9 s (bands at 45 k-points) to 44 s (bands at 87 k-points) on 16 vCPUs, summing to 1.9 min.", "r²SCAN+SOC single point with band energies (10 atoms, 54 k-points, bands at 4 k-points): 36 s on 4 vCPUs (Intel Xeon).", "Gaussian-process model of a hybrid's correction to the bands, 3 runs: 2 s each on 4 vCPUs (Intel Xeon), summing to 6 s.", "HSE06+SOC single point with band energies, 2 runs (10 atoms, 45 k-points, light settings): 2.2 min (bands at 12 k-points) and 3.0 min (bands at 18 k-points) on 16 vCPUs (Intel Xeon).", "BoltzTraP2, band interpolation and Boltzmann transport (10 atoms, 18 bands, 313 irreducible k-points): 6 s on 4 vCPUs (Intel Xeon).", "BoltzTraP2, band interpolation and search for valleys (10 atoms, 18 bands, 313 irreducible k-points): 2 s on 4 vCPUs (Intel Xeon).", "Together these used 2.0 vCPU-hours."]}}